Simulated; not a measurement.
{"material": "amorphous Si₉₄B₆ oxynitride with 76% N", "family": "silicate glasses and oxynitrides", "design": {"base": "Si", "second": "B", "second_percent": 6, "third": null, "third_percent": 0, "fourth": null, "fourth_percent": 0, "nitrogen": 76}, "nominal_atomic_percent": {"B": 2.47, "N": 44.69, "O": 14.11, "Si": 38.72}, "method": "The learned potential PET-MAD-S 1.6 cooled 6 melts of about 100 atoms (starting temperature 3800 to 4500 K) at 100 to 120 K/ps, with its pressure corrected to DFT's, to 45% of their starting temperature, and then to 300 K in a few ps. r²SCAN+rVV10 then relaxed each glass's atoms and volume at 0 K. Springs kept the hot anions from pairing. So fast a quench leaves more disorder than a real glass has, and the composition may really crystallise or unmix. VASP then calculated the cells in r²SCAN+rVV10 at one k-point, without spin. A cell counts as relaxed if no force is over 0.15 eV/Å. A learned potential proposes how the ions follow a strain or a field, and directions in which it slides are pinned. That can leave one cell's modulus a fifth too high. The moduli are Voigt's averages, an upper bound. Neighbours are counted within 1.32 times the cation's usual distance to its three nearest anions, and their means are over the cations. The mean bond length averages each kind of bond's median. The formation energy is from the elements' crystals and molecules, whose runs had their own cutoff and k-meshes, with no correction. The electrons' responses are plain r²SCAN's. The spectrum is of independent electrons on a finer mesh, with the empty bands raised by HSE06's shift. Tauc's line is fitted where α is 30,000 to 200,000 per cm, and no gap is given where it ends well below the cells' lowest transitions. The index is at 633 nm, from ε∞ in a finite field, with that spectrum's dispersion.", "check_against_measurements": {"summary": "Against measurements on dense films and bulk glasses of oxides and oxynitrides, this method's mean error, and its root-mean-square error in a change, were: density 1% low and 5% (45 cases); Young's modulus 18% low and 21% (29 cases); index 1% high and 3% (34 cases); dielectric constant κ 3% low and 37% (76 cases); Tauc gap 13% low and 23% (31 cases, and 1 with no value). Over amorphous materials of all sorts, they were 1% high and 2% for 50 bond lengths, and 1% high and 13% for 53 coordination numbers. No formation energy or thermal conductivity was compared.", "properties": {"density": {"bar": "met", "least_change_taken_as_resolved": "12%"}, "Young's modulus": {"bar": "missed, with an error in a change of 21% (23% among films), against a bar of 11% and 64% for predicting no change", "least_change_taken_as_resolved": "26%"}, "refractive index": {"bar": "missed, with an error in a change of 4.1% among films, against a bar of 3.5% and 19% for predicting no change", "least_change_taken_as_resolved": "7%"}, "dielectric constant κ": {"bar": "missed, with an error in a change of 37% (45% among films), against a bar of 15% and 90% for predicting no change", "least_change_taken_as_resolved": "45%"}, "Tauc gap": {"bar": "missed, with an error in a change of 23%, against a bar of 9% and 39% for predicting no change", "least_change_taken_as_resolved": "26%"}, "mean bond length": {"bar": "missed, with an error in a change of 2.7% among films, against a bar of 2% and 22% for predicting no change", "least_change_taken_as_resolved": "4%"}, "mean coordination number": {"bar": "missed, with an error in a change of 13% (15% among films), against a bar of 10% and 69% for predicting no change", "least_change_taken_as_resolved": "17%"}}}, "caution": "Some of these results are doubtful; see the notes after them.", "density_g_per_cm3": {"mean": 2.884, "standard_error": 0.028, "cells": 6}, "youngs_modulus_gpa": {"mean": 212.906, "standard_error": 7.154, "cells": 6}, "refractive_index": {"mean": 1.917, "standard_error": 0.005, "cells": 4}, "static_dielectric_constant": {"mean": 7.72, "standard_error": 0.141, "cells": 4}, "tauc_gap_ev": {"mean": 4.991, "standard_error": 0.265, "cells": 4}, "mean_coordination": {"mean": 3.952, "standard_error": 0.018, "cells": 6}, "mean_bond_length_angstrom": {"mean": 1.707, "standard_error": 0.002, "cells": 6}, "formation_energy_ev_per_atom": {"mean": -1.435, "standard_error": 0.012, "cells": 6}, "reuss_lower_bound_on_youngs_modulus_gpa": 202.59, "neighbours": {"B": {"N": {"number": 2.467, "median_distance_angstrom": 1.45}, "O": {"number": 0.4, "median_distance_angstrom": 1.395}}, "N": {"B": {"number": 0.138, "median_distance_angstrom": 1.45}, "Si": {"number": 2.844, "median_distance_angstrom": 1.736}}, "O": {"B": {"number": 0.071, "median_distance_angstrom": 1.395}, "Si": {"number": 2.024, "median_distance_angstrom": 1.645}}, "Si": {"N": {"number": 3.283, "median_distance_angstrom": 1.736}, "O": {"number": 0.738, "median_distance_angstrom": 1.645}}}, "spectrum": {"note": "Near and below the gap it includes the defect states that so fast a quench leaves.", "photon_energy_ev": [4.0, 4.5, 5.0, 5.5, 6.0, 6.5, 7.0, 7.5, 8.0], "epsilon_2": [0.043, 0.023, 0.07, 0.172, 0.453, 0.9, 1.457, 1.984, 2.503]}, "notes_on_the_results": {"known_limit": "Over the 6 cells of amorphous Si₉₄B₆ oxynitride with 76% N, 3 of the 15 B atoms have only two neighbours. The learned potential's fast quench often leaves such atoms, so boron's coordination here, and the properties that depend on it, needn't be a real glass's.", "remarks": ["HSE06's highest filled and lowest empty levels at Γ, which may be a defect's, lie 3.37, 4.14, 4.82, 4.88 eV apart in the cells. It puts the six levels on each side of the gap 0.92 eV further apart, on average, than r²SCAN does.", "Tauc's line is fitted to the cells' mean r²SCAN spectrum of independent electrons, raised by that much, where α is 30,000 to 200,000 cm⁻¹. α first reaches 10,000 cm⁻¹ at 5.10 eV and 100,000 cm⁻¹ at 6.35 eV.", "The cells' own indices are 1.916, 1.904, 1.930, 1.919, and those cells' mean density is 2.909 g/cm³."]}, "run_times": ["melt and quench on the learned potential PET-MAD-S 1.6 (with VASP's single points, to correct its pressure), 6 runs (97 to 102 atoms): 3,613 to 8,077 s each on 4 vCPUs (AMD EPYC, Intel Xeon).", "r²SCAN+rVV10 relaxation in VASP, 6 runs (97 to 102 atoms): 187 to 370 s each on 16 vCPUs (AMD EPYC).", "r²SCAN response to a field in VASP, 4 runs (97 to 102 atoms): 851 to 1,135 s each on 16 vCPUs (AMD EPYC).", "r²SCAN+rVV10 force constants in VASP, 4 runs (97 to 102 atoms): 332 to 491 s each on 16 vCPUs (AMD EPYC, Intel Xeon).", "r²SCAN+rVV10 elastic constants in VASP, 6 runs (97 to 102 atoms): 403 to 699 s each on 16 vCPUs (AMD EPYC, Intel Xeon).", "HSE06 levels in VASP, 4 runs (97 to 102 atoms): 95 to 148 s each on 16 vCPUs (AMD EPYC).", "r²SCAN optical spectrum in VASP, 4 runs (97 to 102 atoms): 318 to 503 s each on 16 vCPUs (AMD EPYC)."]}